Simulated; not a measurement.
{"formula": "Sc3NS2", "space_group": "P-3m1", "property": "band gap", "method": {"name": "HSE06, without phonons or spin–orbit coupling", "program": "dft", "known_error": "In our tests HSE06 closed several narrow gaps, of up to 0.3 eV, and an optical one of 0.75 eV. A zero can also be false where the real crystal has a lower symmetry."}, "notes": ["The calculation keeps the crystal's symmetry, so it could miss a gap that needs orbitals or charges to order, or atoms to pair."], "values": {"band_gap_eV": 0.0}, "structure": {"cell": {"a": 3.461, "c": 8.898}, "sites": [["Sc", "1a", 0, 0, 0], ["Sc", "2d", "1/3", "2/3", 0.3698], ["N", "1b", 0, 0, 0.5], ["S", "2d", "1/3", "2/3", 0.8209]], "relaxed_in": "r²SCAN", "starting_structure": "a calculated one from the Open Quantum Materials Database"}, "ground_state": {"method": "r²SCAN", "program": "dft", "energy_above_hull_meV_per_atom": 77, "band_gap_eV": 0.0, "magnetic_order": "none"}, "run_times": {"this_property": ["HSE06 single point with band energies (6 atoms, 192 k-points, bands at 8 k-points): 17 s on 16 vCPUs (AMD EPYC)."]}}